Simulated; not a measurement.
{"material": "amorphous Sn₀.₆Sc₀.₄O₁.₈ on 4H-SiC", "family": "amorphous insulators on GaN and silicon carbide", "design": {"channel": "4H-SiC", "host": "Sn", "guest": "Sc", "share": 0.4, "nitrogen": 0}, "what": "one periodic stack of amorphous Sn₀.₆Sc₀.₄O₁.₈ and 4H-SiC(0001), with two interfaces", "formula": "Sc14Sn21C120H24O75Si120", "method": "Quenched from the melt with the learned potential PET-MAD, and partly relaxed in r²SCAN with the channel's inner planes held. The barriers use this stack's line-up, HSE06 edges for the channel, and dielectric-dependent PBE0 edges for the vibrating glass. The channel is two mirrored halves, whose backs are capped with hydrogen and face each other across a gap.", "check_against_measurements": {"summary": "Barriers for holes were compared with 18 photoemission values from three groups, mostly of simple oxides on GaN. A change of insulator within one group's values was 0.63 eV off, against 1.03 eV for predicting no change, but among the metal oxides alone it was hardly better than predicting no change. Barriers for electrons failed the same check (1.6 eV off, no better than no change), and oxynitrides, the interface's own dipole and the other properties are unchecked.", "properties": {"barrier for holes": {"bar": "missed, with an error in a change of 0.63 eV, where 0.5 was allowed and predicting no change gives 1.03", "least_change_taken_as_resolved": "0.65 eV"}}, "failed": {"barrier for electrons": "an error in a change of 1.63 eV, against a bar of 0.50 and 1.60 for predicting no change"}}, "known_limit": "Against 12 measured cases on GaN and SiC, ten of this method's conduction edges were within about 0.8 eV, as often high as low. MgO's was about 3 eV too low, and that of an oxide of Al and Ti 1.5 eV too high. So a change in the barrier for electrons between insulators was no better than predicting none.", "caveats": ["By our own rule, a cell is partly crystallised if its cations' strongest Bragg peak is over half a perfect crystal's. Glassy ones have 0.15 to 0.4 of it, and some lie between.", "The hybrid's gaps of these glasses can miss those of real films by about 2 eV either way. Silica's is 9.9 eV against a measured 8.9 (Afanas'ev and Stesmans, 2000), and MgO's barriers on GaN are 2.3 eV for holes and 0.1 for electrons, against a measured 1.2 and 2.8 (Supardan and colleagues, 2019)."], "quench_ps": 13.8, "partly_crystallised": false, "strongest_bragg_peak_of_the_cations": 0.241, "barriers_ev": {"electrons": -1.844, "holes": 2.679}, "r2scan_gap_at_one_k_point_ev": 1.096, "largest_force_left_ev_angstrom": 0.048, "structure_from_learned_potential": {"lattice_angstrom": [[9.228, 5.328, 0.0], [-9.228, 5.328, 0.0], [0.0, 0.0, 43.908]], "sites_fractional": [["Si", 0.0033, 0.5016, 0.6242], ["Si", 0.1681, 0.8349, 0.6238], ["Si", 0.9992, 0.0007, 0.6237], ["Si", 0.1679, 0.3283, 0.6242], ["Si", 0.334, 0.666, 0.6245], ["Si", 0.3311, 0.1627, 0.6252], ["Si", 0.5017, 0.4974, 0.6258], ["Si", 0.6651, 0.8335, 0.6236], ["Si", 0.5004, 0.9999, 0.6254], ["Si", 0.6629, 0.3297, 0.6264], ["Si", 0.8331, 0.6696, 0.6231], ["Si", 0.8318, 0.1672, 0.6259], ["C", 0.1674, 0.6669, 0.6093], ["C", 0.3352, 0.0001, 0.6099], ["C", 0.1662, 0.1637, 0.6094], ["C", 0.3351, 0.4979, 0.6104], ["C", 0.4991, 0.8335, 0.6101], ["C", 0.4996, 0.3308, 0.6109], ["C", 0.6652, 0.6657, 0.6097], ["C", 0.8331, 0.0019, 0.61], ["C", 0.6669, 0.1678, 0.6107], ["C", 0.8318, 0.4985, 0.6116], ["C", 0.9996, 0.8345, 0.6092], ["C", 0.0003, 0.3325, 0.6107], ["Si", 0.1669, 0.6666, 0.5668], ["Si", 0.3339, 0.0001, 0.5672], ["Si", 0.1666, 0.1661, 0.5668], ["Si", 0.334, 0.4996, 0.5674], ["Si", 0.4995, 0.8335, 0.5672], ["Si", 0.5, 0.3327, 0.5676], ["Si", 0.666, 0.6662, 0.5669], ["Si", 0.8334, 0.0008, 0.5671], ["Si", 0.6665, 0.167, 0.5675], ["Si", 0.8327, 0.4993, 0.5675], ["Si", 0.9998, 0.8338, 0.5667], ["Si", 1.0, 0.333, 0.5674], ["C", 0.1667, 0.5, 0.5526], ["C", 0.3333, 0.8333, 0.5526], ["C", 0.1667, 1.0, 0.5526], ["C", 0.3333, 0.3333, 0.5526], ["C", 0.5, 0.6667, 0.5526], ["C", 0.5, 0.1667, 0.5526], ["C", 0.6667, 0.5, 0.5526], ["C", 0.8333, 0.8333, 0.5526], ["C", 0.6667, 1.0, 0.5526], ["C", 0.8333, 0.3333, 0.5526], ["C", 0.0, 0.6667, 0.5526], ["C", 0.0, 0.1667, 0.5526], ["Si", 0.1667, 0.5, 0.5094], ["Si", 0.3333, 0.8333, 0.5094], ["Si", 0.1667, 1.0, 0.5094], ["Si", 0.3333, 0.3333, 0.5094], ["Si", 0.5, 0.6667, 0.5094], ["Si", 0.5, 0.1667, 0.5094], ["Si", 0.6667, 0.5, 0.5094], ["Si", 0.8333, 0.8333, 0.5094], ["Si", 0.6667, 1.0, 0.5094], ["Si", 0.8333, 0.3333, 0.5094], ["Si", 0.0, 0.6667, 0.5094], ["Si", 0.0, 0.1667, 0.5094], ["C", 0.1667, 0.6667, 0.4951], ["C", 0.3333, 0.0, 0.4951], ["C", 0.1667, 0.1667, 0.4951], ["C", 0.3333, 0.5, 0.4951], ["C", 0.5, 0.8333, 0.4951], ["C", 0.5, 0.3333, 0.4951], ["C", 0.6667, 0.6667, 0.4951], ["C", 0.8333, 0.0, 0.4951], ["C", 0.6667, 0.1667, 0.4951], ["C", 0.8333, 0.5, 0.4951], ["C", 0.0, 0.8333, 0.4951], ["C", 0.0, 0.3333, 0.4951], ["Si", 0.1667, 0.6667, 0.4521], ["Si", 0.3333, 0.0, 0.4521], ["Si", 0.1667, 0.1667, 0.4521], ["Si", 0.3333, 0.5, 0.4521], ["Si", 0.5, 0.8333, 0.4521], ["Si", 0.5, 0.3333, 0.4521], ["Si", 0.6667, 0.6667, 0.4521], ["Si", 0.8333, 0.0, 0.4521], ["Si", 0.6667, 0.1667, 0.4521], ["Si", 0.8333, 0.5, 0.4521], ["Si", 0.0, 0.8333, 0.4521], ["Si", 0.0, 0.3333, 0.4521], ["C", 1.0, 0.5, 0.4379], ["C", 0.1667, 0.8333, 0.4379], ["C", 0.0, 0.0, 0.4379], ["C", 0.1667, 0.3333, 0.4379], ["C", 0.3333, 0.6667, 0.4379], ["C", 0.3333, 0.1667, 0.4379], ["C", 0.5, 0.5, 0.4379], ["C", 0.6667, 0.8333, 0.4379], ["C", 0.5, 1.0, 0.4379], ["C", 0.6667, 0.3333, 0.4379], ["C", 0.8333, 0.6667, 0.4379], ["C", 0.8333, 0.1667, 0.4379], ["Si", 1.0, 0.5, 0.3948], ["Si", 0.1667, 0.8333, 0.3948], ["Si", 0.0, 0.0, 0.3948], ["Si", 0.1667, 0.3333, 0.3948], ["Si", 0.3333, 0.6667, 0.3948], ["Si", 0.3333, 0.1667, 0.3948], ["Si", 0.5, 0.5, 0.3948], ["Si", 0.6667, 0.8333, 0.3948], ["Si", 0.5, 1.0, 0.3948], ["Si", 0.6667, 0.3333, 0.3948], ["Si", 0.8333, 0.6667, 0.3948], ["Si", 0.8333, 0.1667, 0.3948], ["C", 0.1667, 0.6667, 0.3804], ["C", 0.3333, 0.0, 0.3804], ["C", 0.1667, 0.1667, 0.3804], ["C", 0.3333, 0.5, 0.3804], ["C", 0.5, 0.8333, 0.3804], ["C", 0.5, 0.3333, 0.3804], ["C", 0.6667, 0.6667, 0.3804], ["C", 0.8333, 0.0, 0.3804], ["C", 0.6667, 0.1667, 0.3804], ["C", 0.8333, 0.5, 0.3804], ["C", 0.0, 0.8333, 0.3804], ["C", 0.0, 0.3333, 0.3804], ["H", 0.1667, 0.6667, 0.356], ["H", 0.3333, 0.0, 0.356], ["H", 0.1667, 0.1667, 0.356], ["H", 0.3333, 0.5, 0.356], ["H", 0.5, 0.8333, 0.356], ["H", 0.5, 0.3333, 0.356], ["H", 0.6667, 0.6667, 0.356], ["H", 0.8333, 0.0, 0.356], ["H", 0.6667, 0.1667, 0.356], ["H", 0.8333, 0.5, 0.356], ["H", 0.0, 0.8333, 0.356], ["H", 0.0, 0.3333, 0.356], ["Si", 0.0001, 0.5008, 0.9998], ["Si", 0.164, 0.8369, 0.9978], ["Si", 0.9997, 0.0025, 0.9997], ["Si", 0.1666, 0.3349, 0.9994], ["Si", 0.3344, 0.6715, 0.9984], ["Si", 0.3356, 0.1681, 0.0001], ["Si", 0.4982, 0.5007, 0.9989], ["Si", 0.6677, 0.8363, 0.0004], ["Si", 0.5011, 0.0006, 0.0006], ["Si", 0.6672, 0.3397, 1.0], ["Si", 0.835, 0.672, 0.998], ["Si", 0.8357, 0.1718, 0.0009], ["C", 0.1668, 0.6705, 0.0129], ["C", 0.333, 0.0002, 0.0139], ["C", 0.1673, 0.1675, 0.0139], ["C", 0.3333, 0.5036, 0.0134], ["C", 0.5003, 0.8346, 0.0146], ["C", 0.4998, 0.336, 0.0147], ["C", 0.6665, 0.6674, 0.0134], ["C", 0.8348, 0.0039, 0.0145], ["C", 0.6673, 0.1707, 0.014], ["C", 0.8345, 0.505, 0.0138], ["C", 0.9993, 0.8361, 0.0137], ["C", 0.0012, 0.3358, 0.0148], ["Si", 0.1669, 0.6676, 0.0565], ["Si", 0.3328, 0.9996, 0.0569], ["Si", 0.1667, 0.1666, 0.057], ["Si", 0.3334, 0.5008, 0.0567], ["Si", 0.4996, 0.8331, 0.0573], ["Si", 0.4999, 0.334, 0.0573], ["Si", 0.6666, 0.6663, 0.0567], ["Si", 0.8339, 0.0008, 0.0574], ["Si", 0.6667, 0.1675, 0.0572], ["Si", 0.8334, 0.5013, 0.0569], ["Si", 0.9999, 0.8335, 0.0568], ["Si", 0.0004, 0.3338, 0.0574], ["C", 0.1667, 0.5, 0.0716], ["C", 0.3333, 0.8333, 0.0716], ["C", 0.1667, 1.0, 0.0716], ["C", 0.3333, 0.3333, 0.0716], ["C", 0.5, 0.6667, 0.0716], ["C", 0.5, 0.1667, 0.0716], ["C", 0.6667, 0.5, 0.0716], ["C", 0.8333, 0.8333, 0.0716], ["C", 0.6667, 1.0, 0.0716], ["C", 0.8333, 0.3333, 0.0716], ["C", 0.0, 0.6667, 0.0716], ["C", 0.0, 0.1667, 0.0716], ["Si", 0.1667, 0.5, 0.1147], ["Si", 0.3333, 0.8333, 0.1147], ["Si", 0.1667, 1.0, 0.1147], ["Si", 0.3333, 0.3333, 0.1147], ["Si", 0.5, 0.6667, 0.1147], ["Si", 0.5, 0.1667, 0.1147], ["Si", 0.6667, 0.5, 0.1147], ["Si", 0.8333, 0.8333, 0.1147], ["Si", 0.6667, 1.0, 0.1147], ["Si", 0.8333, 0.3333, 0.1147], ["Si", 0.0, 0.6667, 0.1147], ["Si", 0.0, 0.1667, 0.1147], ["C", 0.1667, 0.6667, 0.1291], ["C", 0.3333, 0.0, 0.1291], ["C", 0.1667, 0.1667, 0.1291], ["C", 0.3333, 0.5, 0.1291], ["C", 0.5, 0.8333, 0.1291], ["C", 0.5, 0.3333, 0.1291], ["C", 0.6667, 0.6667, 0.1291], ["C", 0.8333, 0.0, 0.1291], ["C", 0.6667, 0.1667, 0.1291], ["C", 0.8333, 0.5, 0.1291], ["C", 0.0, 0.8333, 0.1291], ["C", 0.0, 0.3333, 0.1291], ["Si", 0.1667, 0.6667, 0.172], ["Si", 0.3333, 0.0, 0.172], ["Si", 0.1667, 0.1667, 0.172], ["Si", 0.3333, 0.5, 0.172], ["Si", 0.5, 0.8333, 0.172], ["Si", 0.5, 0.3333, 0.172], ["Si", 0.6667, 0.6667, 0.172], ["Si", 0.8333, 0.0, 0.172], ["Si", 0.6667, 0.1667, 0.172], ["Si", 0.8333, 0.5, 0.172], ["Si", 0.0, 0.8333, 0.172], ["Si", 0.0, 0.3333, 0.172], ["C", 1.0, 0.5, 0.1862], ["C", 0.1667, 0.8333, 0.1862], ["C", 0.0, 0.0, 0.1862], ["C", 0.1667, 0.3333, 0.1862], ["C", 0.3333, 0.6667, 0.1862], ["C", 0.3333, 0.1667, 0.1862], ["C", 0.5, 0.5, 0.1862], ["C", 0.6667, 0.8333, 0.1862], ["C", 0.5, 1.0, 0.1862], ["C", 0.6667, 0.3333, 0.1862], ["C", 0.8333, 0.6667, 0.1862], ["C", 0.8333, 0.1667, 0.1862], ["Si", 1.0, 0.5, 0.2294], ["Si", 0.1667, 0.8333, 0.2294], ["Si", 0.0, 0.0, 0.2294], ["Si", 0.1667, 0.3333, 0.2294], ["Si", 0.3333, 0.6667, 0.2294], ["Si", 0.3333, 0.1667, 0.2294], ["Si", 0.5, 0.5, 0.2294], ["Si", 0.6667, 0.8333, 0.2294], ["Si", 0.5, 1.0, 0.2294], ["Si", 0.6667, 0.3333, 0.2294], ["Si", 0.8333, 0.6667, 0.2294], ["Si", 0.8333, 0.1667, 0.2294], ["C", 0.1667, 0.6667, 0.2437], ["C", 0.3333, 0.0, 0.2437], ["C", 0.1667, 0.1667, 0.2437], ["C", 0.3333, 0.5, 0.2437], ["C", 0.5, 0.8333, 0.2437], ["C", 0.5, 0.3333, 0.2437], ["C", 0.6667, 0.6667, 0.2437], ["C", 0.8333, 0.0, 0.2437], ["C", 0.6667, 0.1667, 0.2437], ["C", 0.8333, 0.5, 0.2437], ["C", 0.0, 0.8333, 0.2437], ["C", 0.0, 0.3333, 0.2437], ["H", 0.1667, 0.6667, 0.2681], ["H", 0.3333, 0.0, 0.2681], ["H", 0.1667, 0.1667, 0.2681], ["H", 0.3333, 0.5, 0.2681], ["H", 0.5, 0.8333, 0.2681], ["H", 0.5, 0.3333, 0.2681], ["H", 0.6667, 0.6667, 0.2681], ["H", 0.8333, 0.0, 0.2681], ["H", 0.6667, 0.1667, 0.2681], ["H", 0.8333, 0.5, 0.2681], ["H", 0.0, 0.8333, 0.2681], ["H", 0.0, 0.3333, 0.2681], ["O", 0.5193, 0.1505, 0.8595], ["O", 0.401, 0.7079, 0.8921], ["Sn", 0.4381, 0.1821, 0.7461], ["O", 0.4823, 0.1189, 0.7863], ["Sn", 0.7527, 0.5989, 0.8062], ["O", 0.831, 0.5091, 0.912], ["O", 0.6653, 0.3475, 0.9626], ["O", 0.2279, 0.9527, 0.8347], ["O", 0.2466, 0.0221, 0.7309], ["O", 0.6097, 0.5922, 0.8929], ["Sn", 0.2295, 0.5286, 0.8722], ["Sn", 0.8444, 0.4523, 0.7498], ["O", 0.7765, 0.9545, 0.7185], ["O", 0.7056, 0.2166, 0.9147], ["Sn", 0.0236, 0.8636, 0.9295], ["O", 0.8279, 0.2615, 0.728], ["O", 0.4598, 0.8129, 0.8112], ["Sn", 0.8833, 0.1237, 0.7472], ["O", 0.5121, 0.4921, 0.6628], ["Sn", 0.0898, 0.1852, 0.8773], ["O", 0.17, 0.3286, 0.9628], ["O", 0.9695, 0.1741, 0.7896], ["Sc", 0.6068, 0.2543, 0.82], ["O", 0.2767, 0.2075, 0.8523], ["O", 0.8357, 0.5259, 0.708], ["O", 0.3174, 0.1546, 0.6618], ["Sc", 0.0134, 0.6811, 0.6856], ["O", 0.5356, 0.0744, 0.7272], ["O", 0.9152, 0.6727, 0.8364], ["Sc", 0.4641, 0.4035, 0.8688], ["O", 0.3048, 0.2324, 0.7809], ["Sc", 0.1163, 0.7641, 0.8165], ["Sn", 0.6456, 0.7854, 0.8812], ["O", 0.3721, 0.3056, 0.7193], ["Sc", 0.9488, 0.361, 0.8183], ["O", 0.3871, 0.9807, 0.9108], ["O", 0.156, 0.8462, 0.9606], ["O", 0.8333, 0.378, 0.8553], ["Sn", 0.9023, 0.3627, 0.9293], ["O", 0.753, 0.1665, 0.8215], ["Sn", 0.8194, 0.0075, 0.9364], ["O", 0.0164, 0.5115, 0.6618], ["Sn", 0.9557, 0.5822, 0.8748], ["O", 0.0531, 0.9196, 0.7877], ["O", 0.4941, 0.4888, 0.9614], ["Sn", 0.6625, 0.1479, 0.6903], ["O", 0.9926, 0.0412, 0.8402], ["O", 0.9934, 0.8572, 0.7097], ["O", 0.6219, 0.3721, 0.7386], ["Sc", 0.5162, 0.172, 0.9352], ["O", 0.3473, 0.1736, 0.9628], ["O", 0.0774, 0.175, 0.7295], ["O", 0.0247, 0.4744, 0.7738], ["Sn", 0.4776, 0.6397, 0.809], ["Sc", 0.6699, 0.521, 0.9321], ["Sc", 0.4832, 0.9322, 0.7756], ["O", 0.2189, 0.4782, 0.7252], ["O", 0.4867, 0.3209, 0.9108], ["Sc", 0.2983, 0.03, 0.8764], ["O", 0.5041, 0.0013, 0.9633], ["O", 0.8256, 0.1723, 0.6635], ["O", 0.6535, 0.3202, 0.6658], ["Sn", 0.427, 0.8342, 0.93], ["O", 0.9032, 0.6598, 0.7688], ["O", 0.3402, 0.6812, 0.9611], ["Sn", 0.085, 0.8373, 0.7489], ["O", 0.8371, 0.6821, 0.9603], ["Sn", 0.1728, 0.0928, 0.8136], ["O", 0.3958, 0.5363, 0.8471], ["Sn", 0.6252, 0.4683, 0.6964], ["O", 0.2342, 0.8018, 0.7768], ["O", 0.8356, 0.6784, 0.6609], ["O", 0.6931, 0.7554, 0.8294], ["O", 0.2981, 0.5052, 0.7822], ["Sc", 0.7035, 0.1548, 0.872], ["O", 0.8464, 0.8682, 0.9085], ["O", 0.6683, 0.837, 0.6604], ["O", 0.7132, 0.9717, 0.8589], ["Sc", 0.3152, 0.3184, 0.9371], ["O", 0.9996, 0.4941, 0.9632], ["Sc", 0.1785, 0.4866, 0.6814], ["O", 0.8438, 0.1774, 0.963], ["O", 0.9324, 0.1794, 0.9059], ["O", 0.6674, 0.6658, 0.7117], ["O", 0.2645, 0.3767, 0.8958], ["O", 0.6304, 0.9291, 0.9118], ["Sn", 0.8021, 0.9993, 0.8175], ["O", 0.6103, 0.6259, 0.7774], ["O", 0.1271, 0.6095, 0.8431], ["O", 0.7055, 0.9562, 0.7744], ["Sn", 0.2511, 0.34, 0.7506], ["O", 0.0782, 0.7881, 0.8927], ["O", 0.1599, 0.8349, 0.6602], ["Sn", 0.82, 0.8409, 0.6862], ["O", 0.3269, 0.6545, 0.6612], ["O", 0.0668, 0.5004, 0.9005], ["Sc", 0.1747, 0.0983, 0.6938], ["O", 0.0814, 0.3358, 0.8491], ["O", 0.6731, 0.8476, 0.9637], ["Sc", 0.6276, 0.7709, 0.7437], ["O", 0.9871, 0.9964, 0.9614], ["O", 0.9952, 0.0016, 0.6617], ["O", 0.1576, 0.0734, 0.906], ["O", 0.439, 0.7611, 0.7469], ["O", 0.7699, 0.4113, 0.7939], ["O", 0.1176, 0.6832, 0.7247], ["Sn", 0.2225, 0.6222, 0.7555], ["O", 0.1662, 0.3187, 0.6614], ["O", 0.5848, 0.436, 0.8301], ["O", 0.5093, 0.0073, 0.6623]]}, "structure_after_r2scan": {"lattice_angstrom": [[9.228, 5.328, 0.0], [-9.228, 5.328, 0.0], [0.0, 0.0, 43.908]], "sites_fractional": [["Si", 0.0041, 0.5, 0.6238], ["Si", 0.1687, 0.8341, 0.6235], ["Si", 0.9996, 0.9992, 0.6237], ["Si", 0.1678, 0.3274, 0.624], ["Si", 0.3341, 0.6639, 0.6246], ["Si", 0.3314, 0.1614, 0.6253], ["Si", 0.5021, 0.4955, 0.6255], ["Si", 0.6655, 0.8313, 0.6236], ["Si", 0.4999, 0.9973, 0.6248], ["Si", 0.6639, 0.3274, 0.6251], ["Si", 0.8331, 0.6664, 0.6228], ["Si", 0.832, 0.165, 0.6255], ["C", 0.1682, 0.6663, 0.6094], ["C", 0.3352, 0.999, 0.6099], ["C", 0.1666, 0.1627, 0.6097], ["C", 0.3354, 0.4966, 0.6105], ["C", 0.4993, 0.8312, 0.6102], ["C", 0.4997, 0.329, 0.6108], ["C", 0.6658, 0.6639, 0.6098], ["C", 0.8333, 1.0, 0.6102], ["C", 0.667, 0.165, 0.6104], ["C", 0.8325, 0.4968, 0.6113], ["C", 0.9996, 0.8326, 0.6095], ["C", 0.0003, 0.3308, 0.6107], ["Si", 0.1673, 0.6667, 0.5668], ["Si", 0.3339, 0.9999, 0.567], ["Si", 0.1667, 0.1658, 0.5668], ["Si", 0.3341, 0.4994, 0.5673], ["Si", 0.4994, 0.8328, 0.5671], ["Si", 0.4997, 0.3322, 0.5673], ["Si", 0.666, 0.666, 0.5668], ["Si", 0.8335, 0.0005, 0.567], ["Si", 0.6666, 0.1665, 0.5672], ["Si", 0.8329, 0.499, 0.5672], ["Si", 0.9998, 0.8335, 0.5666], ["Si", 0.9999, 0.3327, 0.5672], ["C", 0.1667, 0.5, 0.5526], ["C", 0.3333, 0.8333, 0.5526], ["C", 0.1667, 1.0, 0.5526], ["C", 0.3333, 0.3333, 0.5526], ["C", 0.5, 0.6667, 0.5526], ["C", 0.5, 0.1667, 0.5526], ["C", 0.6667, 0.5, 0.5526], ["C", 0.8333, 0.8333, 0.5526], ["C", 0.6667, 1.0, 0.5526], ["C", 0.8333, 0.3333, 0.5526], ["C", 0.0, 0.6667, 0.5526], ["C", 0.0, 0.1667, 0.5526], ["Si", 0.1667, 0.5, 0.5094], ["Si", 0.3333, 0.8333, 0.5094], ["Si", 0.1667, 1.0, 0.5094], ["Si", 0.3333, 0.3333, 0.5094], ["Si", 0.5, 0.6667, 0.5094], ["Si", 0.5, 0.1667, 0.5094], ["Si", 0.6667, 0.5, 0.5094], ["Si", 0.8333, 0.8333, 0.5094], ["Si", 0.6667, 1.0, 0.5094], ["Si", 0.8333, 0.3333, 0.5094], ["Si", 0.0, 0.6667, 0.5094], ["Si", 0.0, 0.1667, 0.5094], ["C", 0.1667, 0.6667, 0.4951], ["C", 0.3333, 0.0, 0.4951], ["C", 0.1667, 0.1667, 0.4951], ["C", 0.3333, 0.5, 0.4951], ["C", 0.5, 0.8333, 0.4951], ["C", 0.5, 0.3333, 0.4951], ["C", 0.6667, 0.6667, 0.4951], ["C", 0.8333, 0.0, 0.4951], ["C", 0.6667, 0.1667, 0.4951], ["C", 0.8333, 0.5, 0.4951], ["C", 0.0, 0.8333, 0.4951], ["C", 0.0, 0.3333, 0.4951], ["Si", 0.1667, 0.6667, 0.4521], ["Si", 0.3333, 0.0, 0.4521], ["Si", 0.1667, 0.1667, 0.4521], ["Si", 0.3333, 0.5, 0.4521], ["Si", 0.5, 0.8333, 0.4521], ["Si", 0.5, 0.3333, 0.4521], ["Si", 0.6667, 0.6667, 0.4521], ["Si", 0.8333, 0.0, 0.4521], ["Si", 0.6667, 0.1667, 0.4521], ["Si", 0.8333, 0.5, 0.4521], ["Si", 0.0, 0.8333, 0.4521], ["Si", 0.0, 0.3333, 0.4521], ["C", 1.0, 0.5, 0.4379], ["C", 0.1667, 0.8333, 0.4379], ["C", 0.0, 0.0, 0.4379], ["C", 0.1667, 0.3333, 0.4379], ["C", 0.3333, 0.6667, 0.4379], ["C", 0.3333, 0.1667, 0.4379], ["C", 0.5, 0.5, 0.4379], ["C", 0.6667, 0.8333, 0.4379], ["C", 0.5, 1.0, 0.4379], ["C", 0.6667, 0.3333, 0.4379], ["C", 0.8333, 0.6667, 0.4379], ["C", 0.8333, 0.1667, 0.4379], ["Si", 1.0, 0.5, 0.3948], ["Si", 0.1667, 0.8333, 0.3948], ["Si", 0.0, 0.0, 0.3948], ["Si", 0.1667, 0.3333, 0.3948], ["Si", 0.3333, 0.6667, 0.3948], ["Si", 0.3333, 0.1667, 0.3948], ["Si", 0.5, 0.5, 0.3948], ["Si", 0.6667, 0.8333, 0.3948], ["Si", 0.5, 1.0, 0.3948], ["Si", 0.6667, 0.3333, 0.3948], ["Si", 0.8333, 0.6667, 0.3948], ["Si", 0.8333, 0.1667, 0.3948], ["C", 0.1667, 0.6667, 0.3804], ["C", 0.3333, 0.0, 0.3804], ["C", 0.1667, 0.1667, 0.3804], ["C", 0.3333, 0.5, 0.3804], ["C", 0.5, 0.8333, 0.3804], ["C", 0.5, 0.3333, 0.3804], ["C", 0.6667, 0.6667, 0.3804], ["C", 0.8333, 0.0, 0.3804], ["C", 0.6667, 0.1667, 0.3804], ["C", 0.8333, 0.5, 0.3804], ["C", 0.0, 0.8333, 0.3804], ["C", 0.0, 0.3333, 0.3804], ["H", 0.1667, 0.6667, 0.356], ["H", 0.3333, 0.0, 0.356], ["H", 0.1667, 0.1667, 0.356], ["H", 0.3333, 0.5, 0.356], ["H", 0.5, 0.8333, 0.356], ["H", 0.5, 0.3333, 0.356], ["H", 0.6667, 0.6667, 0.356], ["H", 0.8333, 0.0, 0.356], ["H", 0.6667, 0.1667, 0.356], ["H", 0.8333, 0.5, 0.356], ["H", 0.0, 0.8333, 0.356], ["H", 0.0, 0.3333, 0.356], ["Si", 0.9993, 0.5007, 0.0], ["Si", 0.1629, 0.8356, 0.9981], ["Si", 0.9985, 0.0013, 0.9999], ["Si", 0.1654, 0.3341, 0.9996], ["Si", 0.333, 0.67, 0.9993], ["Si", 0.3343, 0.1672, 0.0004], ["Si", 0.4976, 0.5002, 0.9995], ["Si", 0.6657, 0.8356, 0.0005], ["Si", 0.4999, 0.0001, 0.0013], ["Si", 0.6666, 0.3384, 0.0003], ["Si", 0.834, 0.6707, 0.9985], ["Si", 0.8349, 0.1715, 0.0009], ["C", 0.1657, 0.6697, 0.0131], ["C", 0.3317, 0.9993, 0.0139], ["C", 0.1661, 0.1665, 0.0138], ["C", 0.3324, 0.5024, 0.0135], ["C", 0.4993, 0.8341, 0.0148], ["C", 0.4993, 0.3352, 0.0146], ["C", 0.6658, 0.6673, 0.0133], ["C", 0.8336, 0.0032, 0.0142], ["C", 0.6669, 0.1701, 0.014], ["C", 0.8336, 0.5039, 0.0138], ["C", 0.9985, 0.8354, 0.0136], ["C", 0.0005, 0.3355, 0.0147], ["Si", 0.1665, 0.6674, 0.0567], ["Si", 0.3324, 0.9993, 0.0571], ["Si", 0.1664, 0.1663, 0.0571], ["Si", 0.3332, 0.5005, 0.0569], ["Si", 0.4995, 0.833, 0.0575], ["Si", 0.4999, 0.3337, 0.0574], ["Si", 0.6664, 0.6662, 0.0568], ["Si", 0.8337, 0.0007, 0.0574], ["Si", 0.6667, 0.1675, 0.0573], ["Si", 0.8332, 0.501, 0.057], ["Si", 0.9997, 0.8334, 0.057], ["Si", 0.0003, 0.3337, 0.0574], ["C", 0.1667, 0.5, 0.0716], ["C", 0.3333, 0.8333, 0.0716], ["C", 0.1667, 1.0, 0.0716], ["C", 0.3333, 0.3333, 0.0716], ["C", 0.5, 0.6667, 0.0716], ["C", 0.5, 0.1667, 0.0716], ["C", 0.6667, 0.5, 0.0716], ["C", 0.8333, 0.8333, 0.0716], ["C", 0.6667, 1.0, 0.0716], ["C", 0.8333, 0.3333, 0.0716], ["C", 0.0, 0.6667, 0.0716], ["C", 0.0, 0.1667, 0.0716], ["Si", 0.1667, 0.5, 0.1147], ["Si", 0.3333, 0.8333, 0.1147], ["Si", 0.1667, 1.0, 0.1147], ["Si", 0.3333, 0.3333, 0.1147], ["Si", 0.5, 0.6667, 0.1147], ["Si", 0.5, 0.1667, 0.1147], ["Si", 0.6667, 0.5, 0.1147], ["Si", 0.8333, 0.8333, 0.1147], ["Si", 0.6667, 1.0, 0.1147], ["Si", 0.8333, 0.3333, 0.1147], ["Si", 0.0, 0.6667, 0.1147], ["Si", 0.0, 0.1667, 0.1147], ["C", 0.1667, 0.6667, 0.1291], ["C", 0.3333, 0.0, 0.1291], ["C", 0.1667, 0.1667, 0.1291], ["C", 0.3333, 0.5, 0.1291], ["C", 0.5, 0.8333, 0.1291], ["C", 0.5, 0.3333, 0.1291], ["C", 0.6667, 0.6667, 0.1291], ["C", 0.8333, 0.0, 0.1291], ["C", 0.6667, 0.1667, 0.1291], ["C", 0.8333, 0.5, 0.1291], ["C", 0.0, 0.8333, 0.1291], ["C", 0.0, 0.3333, 0.1291], ["Si", 0.1667, 0.6667, 0.172], ["Si", 0.3333, 0.0, 0.172], ["Si", 0.1667, 0.1667, 0.172], ["Si", 0.3333, 0.5, 0.172], ["Si", 0.5, 0.8333, 0.172], ["Si", 0.5, 0.3333, 0.172], ["Si", 0.6667, 0.6667, 0.172], ["Si", 0.8333, 0.0, 0.172], ["Si", 0.6667, 0.1667, 0.172], ["Si", 0.8333, 0.5, 0.172], ["Si", 0.0, 0.8333, 0.172], ["Si", 0.0, 0.3333, 0.172], ["C", 1.0, 0.5, 0.1862], ["C", 0.1667, 0.8333, 0.1862], ["C", 0.0, 0.0, 0.1862], ["C", 0.1667, 0.3333, 0.1862], ["C", 0.3333, 0.6667, 0.1862], ["C", 0.3333, 0.1667, 0.1862], ["C", 0.5, 0.5, 0.1862], ["C", 0.6667, 0.8333, 0.1862], ["C", 0.5, 1.0, 0.1862], ["C", 0.6667, 0.3333, 0.1862], ["C", 0.8333, 0.6667, 0.1862], ["C", 0.8333, 0.1667, 0.1862], ["Si", 1.0, 0.5, 0.2294], ["Si", 0.1667, 0.8333, 0.2294], ["Si", 0.0, 0.0, 0.2294], ["Si", 0.1667, 0.3333, 0.2294], ["Si", 0.3333, 0.6667, 0.2294], ["Si", 0.3333, 0.1667, 0.2294], ["Si", 0.5, 0.5, 0.2294], ["Si", 0.6667, 0.8333, 0.2294], ["Si", 0.5, 1.0, 0.2294], ["Si", 0.6667, 0.3333, 0.2294], ["Si", 0.8333, 0.6667, 0.2294], ["Si", 0.8333, 0.1667, 0.2294], ["C", 0.1667, 0.6667, 0.2437], ["C", 0.3333, 0.0, 0.2437], ["C", 0.1667, 0.1667, 0.2437], ["C", 0.3333, 0.5, 0.2437], ["C", 0.5, 0.8333, 0.2437], ["C", 0.5, 0.3333, 0.2437], ["C", 0.6667, 0.6667, 0.2437], ["C", 0.8333, 0.0, 0.2437], ["C", 0.6667, 0.1667, 0.2437], ["C", 0.8333, 0.5, 0.2437], ["C", 0.0, 0.8333, 0.2437], ["C", 0.0, 0.3333, 0.2437], ["H", 0.1667, 0.6667, 0.2681], ["H", 0.3333, 0.0, 0.2681], ["H", 0.1667, 0.1667, 0.2681], ["H", 0.3333, 0.5, 0.2681], ["H", 0.5, 0.8333, 0.2681], ["H", 0.5, 0.3333, 0.2681], ["H", 0.6667, 0.6667, 0.2681], ["H", 0.8333, 0.0, 0.2681], ["H", 0.6667, 0.1667, 0.2681], ["H", 0.8333, 0.5, 0.2681], ["H", 0.0, 0.8333, 0.2681], ["H", 0.0, 0.3333, 0.2681], ["O", 0.515, 0.1379, 0.8602], ["O", 0.3974, 0.6988, 0.8955], ["Sn", 0.438, 0.1735, 0.7449], ["O", 0.4814, 0.1106, 0.7854], ["Sn", 0.7467, 0.5872, 0.8044], ["O", 0.8231, 0.5014, 0.9112], ["O", 0.6665, 0.3449, 0.9625], ["O", 0.2231, 0.9432, 0.8352], ["O", 0.2469, 0.0068, 0.7315], ["O", 0.6023, 0.5834, 0.8939], ["Sn", 0.2269, 0.5212, 0.8735], ["Sn", 0.8371, 0.4402, 0.749], ["O", 0.7684, 0.9418, 0.7185], ["O", 0.7018, 0.2133, 0.9143], ["Sn", 0.0157, 0.8534, 0.9301], ["O", 0.8254, 0.2528, 0.7286], ["O", 0.4577, 0.8005, 0.8102], ["Sn", 0.8722, 0.1091, 0.7473], ["O", 0.5138, 0.4885, 0.6627], ["Sn", 0.0847, 0.176, 0.8775], ["O", 0.1679, 0.3269, 0.9629], ["O", 0.9567, 0.1632, 0.79], ["Sc", 0.6036, 0.243, 0.8208], ["O", 0.2706, 0.1973, 0.8529], ["O", 0.845, 0.5207, 0.7077], ["O", 0.3184, 0.153, 0.6622], ["Sc", 0.021, 0.6807, 0.6853], ["O", 0.5362, 0.0657, 0.7265], ["O", 0.9105, 0.653, 0.8347], ["Sc", 0.4608, 0.3957, 0.869], ["O", 0.2941, 0.2196, 0.783], ["Sc", 0.1153, 0.7529, 0.8173], ["Sn", 0.6284, 0.7744, 0.8861], ["O", 0.3524, 0.2835, 0.7213], ["Sc", 0.9453, 0.3387, 0.8178], ["O", 0.3793, 0.9736, 0.9117], ["O", 0.1544, 0.8425, 0.9606], ["O", 0.83, 0.3647, 0.8538], ["Sn", 0.8917, 0.362, 0.9306], ["O", 0.7457, 0.1466, 0.8233], ["Sn", 0.8177, 0.0053, 0.9371], ["O", 0.0188, 0.5105, 0.6615], ["Sn", 0.9498, 0.5692, 0.8742], ["O", 0.0475, 0.9064, 0.7883], ["O", 0.494, 0.4876, 0.9616], ["Sn", 0.6601, 0.1405, 0.6891], ["O", 0.9844, 0.0329, 0.8402], ["O", 0.9935, 0.8516, 0.71], ["O", 0.6179, 0.3607, 0.7336], ["Sc", 0.5118, 0.169, 0.9356], ["O", 0.346, 0.1732, 0.9629], ["O", 0.0654, 0.1549, 0.7314], ["O", 0.015, 0.466, 0.7753], ["Sn", 0.473, 0.6258, 0.8081], ["Sc", 0.6676, 0.5175, 0.9331], ["Sc", 0.4765, 0.9194, 0.7749], ["O", 0.205, 0.4594, 0.7266], ["O", 0.482, 0.315, 0.9109], ["Sc", 0.2922, 0.0208, 0.877], ["O", 0.5031, 0.0016, 0.9638], ["O", 0.8251, 0.1671, 0.6634], ["O", 0.658, 0.3173, 0.6648], ["Sn", 0.4221, 0.8332, 0.9322], ["O", 0.8923, 0.6485, 0.7673], ["O", 0.3384, 0.6772, 0.9619], ["Sn", 0.0808, 0.8264, 0.7493], ["O", 0.8356, 0.6778, 0.9604], ["Sn", 0.1645, 0.0792, 0.8144], ["O", 0.4015, 0.5402, 0.8485], ["Sn", 0.6453, 0.4737, 0.6926], ["O", 0.2287, 0.7883, 0.7776], ["O", 0.8341, 0.6695, 0.6613], ["O", 0.7022, 0.7475, 0.8228], ["O", 0.2851, 0.4902, 0.7838], ["Sc", 0.6972, 0.1349, 0.8729], ["O", 0.8331, 0.8555, 0.9102], ["O", 0.6687, 0.8323, 0.6605], ["O", 0.6899, 0.9389, 0.8581], ["Sc", 0.3154, 0.32, 0.9381], ["O", 0.9979, 0.4957, 0.9631], ["Sc", 0.1776, 0.483, 0.682], ["O", 0.8435, 0.1779, 0.9625], ["O", 0.9194, 0.1618, 0.9035], ["O", 0.6744, 0.6599, 0.7112], ["O", 0.2596, 0.3682, 0.896], ["O", 0.6247, 0.9321, 0.9127], ["Sn", 0.7895, 0.9763, 0.8173], ["O", 0.5893, 0.596, 0.7752], ["O", 0.1341, 0.6112, 0.8459], ["O", 0.6984, 0.9418, 0.7739], ["Sn", 0.2375, 0.3216, 0.7522], ["O", 0.0651, 0.775, 0.8931], ["O", 0.1608, 0.8366, 0.6602], ["Sn", 0.8219, 0.839, 0.6859], ["O", 0.3249, 0.6498, 0.6614], ["O", 0.0562, 0.4842, 0.9007], ["Sc", 0.1758, 0.0875, 0.694], ["O", 0.0847, 0.3307, 0.8488], ["O", 0.6681, 0.8464, 0.9636], ["Sc", 0.6176, 0.7525, 0.7427], ["O", 0.9841, 0.9928, 0.9613], ["O", 0.9962, 0.9984, 0.662], ["O", 0.1473, 0.0589, 0.9056], ["O", 0.4297, 0.7446, 0.747], ["O", 0.7496, 0.3948, 0.7914], ["O", 0.1178, 0.6751, 0.7252], ["Sn", 0.2141, 0.6071, 0.7563], ["O", 0.1651, 0.3191, 0.6613], ["O", 0.5839, 0.428, 0.831], ["O", 0.5063, 0.0026, 0.6619]]}, "definitions": "The barrier for holes is the channel's valence edge less the insulator's, and that for electrons is the insulator's conduction edge less the channel's. By our own rule, the glass's valence edge passes over one filled level for every 20 anions, which in oxides usually puts it 0.2 to 0.7 eV under the highest, and with nitrogen can put it further. Its conduction edge passes over up to as many empty levels that are spread over fewer than ten atoms.", "run_times": ["r²SCAN and HSE06 on the channel's crystal (8 atoms): 8 s on 16 vCPUs (Intel Xeon).", "melt, quench and vibrations of the glass with PET-MAD, 6 runs (112 atoms): 2,767 to 2,899 s each on 4 vCPUs (AMD EPYC).", "r²SCAN relaxation of the glass in the DFT code, 6 runs (112 atoms): 122 to 1,559 s each on 16 vCPUs (AMD EPYC, Intel Xeon).", "levels of the glass in the DFT code, once with HSE06 and twice with dielectric-dependent PBE0, 6 runs (112 atoms): 342 to 696 s each on 16 vCPUs (AMD EPYC, Intel Xeon).", "melt and quench of the insulator on the channel with PET-MAD, 10 runs (278 atoms): 900 to 1,630 s each on 16 vCPUs (AMD EPYC, Intel Xeon).", "r²SCAN relaxation of the stack in the DFT code, 10 runs (374 atoms): 197 to 1,348 s each on 16 vCPUs (Intel Xeon)."]}